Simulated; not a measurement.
{"formula": "Ce3Al", "space_group": "P6_3/mmc", "property": "sound speeds, the Debye temperature, and rough estimates of the thermal conductivity", "method": {"name": "Christoffel's equation for sound, starting from the crystal as relaxed in r²SCAN", "program": "dft", "run_in": "r²SCAN", "by_quantity": ["Debye temperature, longitudinal speed of sound, transverse speed of sound: r²SCAN, from the elastic constants"], "in_general": "The elastic constants, from strained cells in the ground state's own method, give the speeds and the Debye temperature. Cahill's model gives the conductivity of a glass, and Slack's formula a rough one for the crystal, with no scattering calculated and the anharmonicity guessed from Poisson's ratio. In our test on 51 measured crystals, with r²SCAN's elastic constants, Slack's was typically off by a factor of 2.6, either way. The ground state's own program gives the stresses. Our own scripts fit the elastic constants to them, and apply the published formulas."}, "caution": "Some of these results are doubtful; see the notes after them.", "values": {"longitudinal_sound_speed_of_a_polycrystal_in_km/s": 3.1, "shear_sound_speed_of_a_polycrystal_in_km/s": 1.8, "Debye_mean_of_the_sound_speeds_in_km/s": 1.97, "highest_sound_speed_in_any_direction_in_km/s": 3.42, "lowest_sound_speed_in_any_direction_in_km/s": 1.38, "acoustic_impedance_of_a_polycrystal_in_MRayl": 21.8, "Debye_temperature_from_the_elastic_constants_in_K": 197, "least_lattice_thermal_conductivity_at_300_K_by_Cahill's_model_in_W/(m_K)": 0.41, "lattice_thermal_conductivity_at_300_K_by_Slack's_formula_in_W/(m_K)": null}, "structure": {"cell": {"a": 6.764, "c": 5.335}, "sites": [["Ce", "6h", 0.8164, 0.6328, 0.25], ["Al", "2c", "1/3", "2/3", 0.25]], "relaxed_in": "r²SCAN", "starting_structure": "a measured one from the Crystallography Open Database"}, "notes_on_the_results": {"notes": ["Sound, from the elastic constants by the DFT code's r²SCAN: in a polycrystal 3.10 km/s lengthwise and 1.80 in shear, from a bulk modulus of 37.3 GPa, a shear modulus of 22.8 GPa and a density of 7.03 g/cm³. Its acoustic impedance is 21.8 MRayl.", "The three waves' speeds in km/s are 3.42, 2.13 and 1.38 along a; 3.34, 1.38 and 1.38 along c. Over all directions they range from 1.38 to 3.42.", "Debye temperature: 197 K, from a mean speed of 1.97 km/s, which is over the single crystal's directions and weights the slowest waves most.", "Cahill's model gives 0.41 W/(m K) at 300 K for the conductivity that its lattice would have as a glass, which is roughly the least that it could have.", "In r²SCAN it is a metal, whose electrons carry and scatter heat, so Slack's estimate is left out.", "A strain moves atoms by up to 0.06 Å, so a constant may depend on the strain's size."]}, "run_times": {"this_calculation": ["r²SCAN relaxation in a fixed cell for the elastic constants, 5 runs (16 atoms, 700 k-points, spin-polarised): from 2.2 min (3 steps) to 31 min (10 steps) on 16 vCPUs (AMD EPYC), summing to 83 min.", "r²SCAN single point for the elastic constants (16 atoms, 700 k-points, spin-polarised): 76 s on 16 vCPUs (AMD EPYC).", "Together these used 23 vCPU-hours."]}}